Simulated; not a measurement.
{"formula": "KGaBr6", "space_group": "P1", "property": "spin–orbit splittings at the band edges", "method": {"name": "r²SCAN with spin–orbit coupling", "program": "dft", "known_error": "In our tests on 11 semiconductors with no atom heavier than tellurium, r²SCAN's split-off energies were typically 5% under the measured ones (in Carrier and Wei, arXiv:cond-mat/0403409), while its gaps are usually too narrow, and its spin splittings have had only one test against measurement (Sakano et al., arXiv:1205.3005)."}, "notes": ["The bands, and so the gap, were made self-consistent with spin–orbit coupling, with no atom moved.", "Coordinates of k are in the reciprocal axes of the conventional cell.", "The remaining notes are on the crystal's structure and ground state.", "The gap of a halide in r²SCAN+rVV10 is typically 25 to 35% too narrow, by our tests."], "caution": "The crystal's structure or ground state is in some doubt; see the notes after the results.", "values": {"r²SCAN_gap_without_the_coupling_eV": 2.46, "r²SCAN_gap_with_the_coupling_eV": 2.37, "valence_top_at": "near k = (−0.35, 0.42, 0.15)", "conduction_bottom_at": "near k = (0.15, −0.08, 0.23)", "valence_spin_splitting_meV": 81, "conduction_spin_splitting_meV": 4}, "structure": {"cell": {"a": 5.73, "b": 6.87, "c": 7.692, "alpha": 83.21, "beta": 105.72, "gamma": 113.04}, "sites": [["K", "1a", 0, 0, 0], ["Ga", "1a", 0.1387, 0.9339, 0.5344], ["Br", "1a", 0.2699, 0.7739, 0.3515], ["Br", "1a", 0.2139, 0.5422, 0.9122], ["Br", "1a", 0.475, 0.1131, 0.7798], ["Br", "1a", 0.5807, 0.5021, 0.1299], ["Br", "1a", 0.9623, 1.1727, 0.3731], ["Br", "1a", 0.8182, 0.6599, 0.6613]], "relaxed_in": "r²SCAN+rVV10", "starting_structure": "a calculated one from the Open Quantum Materials Database"}, "ground_state": {"method": "r²SCAN+rVV10", "program": "dft", "energy_above_hull_meV_per_atom": 28, "magnetic_order": "none"}, "notes_on_the_results": {"notes": ["Without the coupling, neither edge is a threefold level that lies clear of the other bands, so no split-off energy is given.", "Spins at the valence edge: the band's two branches lie 81 meV apart, with their spins roughly along [3 −1 2]. The edge is a valley away from the k-points at which time reversal makes them meet, so it has no linear coefficient. Of such points the band comes nearest to the edge at the zone-boundary point k = (0.5, −0.5, 0), 39 meV lower, near which its branches part by 2αk, with α of 0.33 eV Å roughly along [3 1 0], 0.12 roughly along [1 −3 3], and next to nothing at right angles to both.", "Spins at the conduction edge: the band's two branches lie 4.3 meV apart. The edge is a valley away from the k-points at which time reversal makes them meet, so it has no linear coefficient.", "The remaining notes are on the crystal's structure and ground state.", "The crystal's relaxation moved far from the starting structure."]}, "run_times": {"this_property": ["r²SCAN single point (8 atoms, 48 k-points): 10 s on 4 vCPUs (Intel Xeon).", "r²SCAN single point (8 atoms, 168 k-points): 11 s on 16 vCPUs (Intel Xeon).", "r²SCAN single point with band energies, 2 runs (8 atoms, 48 k-points): 6 s (bands at 84 k-points) and 8 s (bands at 155 k-points) on 16 vCPUs (Intel Xeon).", "r²SCAN single point with band energies (8 atoms, 48 k-points, bands at 15 k-points): 6 s on 4 vCPUs (AMD EPYC).", "r²SCAN+SOC single point with band energies (8 atoms, 48 k-points, with a search for the band edges over many further k-points): 41 s on 16 vCPUs (Intel Xeon).", "Together these used 19 vCPU-minutes."]}}